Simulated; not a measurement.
{"formula": "Rb2Ce2USe6", "space_group": "C2/m", "property": "a calculation that gave no result", "of": {"calculation": "a calculation of field gradients", "settings": {"element": "Rb", "spin_orbit": false}}, "method": {"name": "a calculation of field gradients, for the crystal as relaxed in r²SCAN+rVV10", "program": "dft"}, "notes": ["The remaining notes are on the crystal's structure and ground state.", "r²SCAN leaves the 4f electron of trivalent Ce at the Fermi level, which can make an insulator a metal. A partly filled 4f shell has several states in r²SCAN, and a calculation can end in one that is up to 0.1 eV per atom above the lowest.", "A partly filled 5f shell has several states in r²SCAN, and a calculation can end in one that is up to 0.1 eV per atom above the lowest, with another gap and another ranking of the magnetic orders.", "The ground state's moments on uranium are the spins alone, without the orbital moments that spin–orbit coupling brings. The real moments on uranium, and their order, may be quite different, or they may vanish.", "r²SCAN puts the filled 5f levels of uranium too high and the empty ones too low, so the real gap may be much wider than r²SCAN's.", "r²SCAN+rVV10 can choose the wrong magnetic order, or give one to a crystal that really has none."], "caution": "The crystal's structure or ground state is in some doubt; see the notes after the results.", "structure": {"cell": {"a": 7.477, "b": 12.903, "c": 8.365, "beta": 107.69}, "sites": [["Rb", "4g", 0, 0.1701, 0], ["Ce", "4h", 0, 0.3336, 0.5], ["U", "2c", 0, 0, 0.5], ["Se", "4i", 0.2517, 0, 0.304], ["Se", "8j", 0.2269, 0.1613, 0.6965]], "relaxed_in": "r²SCAN+rVV10", "starting_structure": "a calculated one from the Alexandria database"}, "ground_state": {"method": "r²SCAN+rVV10", "program": "dft", "energy_above_hull_meV_per_atom": 25, "magnetic_order": "ferromagnetic", "kind_of_order_is_decided_in_this_method": false}, "notes_on_the_results": {"notes": ["The electrons settled in another state when they were calculated again.", "The remaining notes are on the crystal's structure and ground state.", "The magnetic order is undecided, since no other order was obtained on this structure."]}, "run_times": {"this_calculation": ["r²SCAN+rVV10 single point with electric field gradients, with its SCF unconverged, 6 runs (22 atoms, 48 k-points, spin-polarised): 8.4 to 21 min each on 16 vCPUs (Intel Xeon), summing to 85 min.", "r²SCAN+rVV10 single point with electric field gradients, 3 runs (22 atoms, 48 k-points, spin-polarised): 13 to 25 min each on 32 vCPUs, summing to 62 min.", "Together these used 56 vCPU-hours."]}}